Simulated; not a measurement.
{"property": "hyperfine couplings of a paramagnetic defect, as ESR and ENDOR would see them", "host": "β-Ga₂O₃", "formula": "Ga2O3", "defect": "Se on a site of O", "symbol": "Se_O", "charge": 3, "spin_S": "1/2", "lies_on": "site 1 of O's 3 kinds (3 Ga at a mean 1.91 Å in the crystal)", "method": "Every coupling is calculated by DFT, and not measured, in the plane-wave PAW program VASP 6.6.1 (a patched build), with the tensors as in Szász, Hornos, Marsman and Gali (Phys. Rev. B 88, 075202). Each is under its method's name: the screened hybrid HSE06; DD-PBE0, an unscreened hybrid with a share of 1/ε∞ = 0.265 of exact exchange (with ε∞ from r²SCAN in our DFT code); the meta-GGA r²SCAN; or the GGA PBEsol. With less exact exchange a trapped carrier tends to spread further. The cell has 170 sites, on r²SCAN's lattice from our DFT code, with the Γ point alone, a cutoff of 405 eV and the PAW files Ga_d_GW, O and Se_GW. The starting structure and the spin came from an earlier search over sites, shapes and spins, in r²SCAN and HSE06 in our DFT code. HSE06 relaxed it at that spin, aiming at forces under 0.05 eV/Å. Each method was then made self-consistent at that one structure and spin, from HSE06's orbitals. The contact term includes VASP's perturbative term for the core's polarisation at O, which VASP finds with a GGA's potential in every method. It leaves out the frozen core's polarisation at Ga and Se. The calculation is scalar-relativistic, with no spin–orbit coupling, and so has no g shift and no orbital term. It has no vibrations either. Nuclear spins, moments and abundances are from EasySpin's table, after Stone (IAEA INDC(NDS)-0658 and 0650).", "lab_check": "For nuclei other than transition-metal guests' own, the method passed its check against 73 measured couplings of 45 centres: HSE06's median error in a coupling's size was 7%, with 65 within 30%. DD-PBE0's was 7%, r²SCAN's 10% and PBEsol's 19%. HSE06's median error in 16 measured quadrupole couplings' sizes was 8%, and 58 of 71 centres had the point group of their source's model. Signs weren't checked, and many of the measured values were read from abstracts or from others' tables. Another 8 measured centres have no finished calculation.", "known_error": "In tests in HSE06 on a few centres, the largest coupling of the atom with the most spin changed by up to 7% in a cell twice as large (5 centres, in SiC, AlN, Si₃N₄ and HfO₂), by up to 3% with a higher cutoff and finer grids (9 centres), and by under 1% when relaxed further (10). In the first two of those tests, weaker couplings changed by up to 11% and 6%. All of those were at the Γ point. For five more centres in smaller cells of InGaZnO₄, In₂O₃ and ZnO, three of them at a mean-value point, the higher cutoff and finer grids changed none by over 4%. In narrower gaps the spin reaches further, and the errors are larger: for Se⁺ in Si, in PBEsol, 512 sites on a mesh changed the nearest Si's coupling by about 20%, and a weaker one by over a factor of two. Each PAW file was tested on a few small radicals or free ions, against all-electron X2C in PySCF in the same functional, with the coupling's operator by our own code. Each isotope below has VASP's error in a for the worst test with s-like spin, and for the worst with pure p or d spin, whose a comes from polarisation alone, where there was such a test. Those errors are percentages of the all-electron HSE06 value, and a positive one lies on the side away from zero. With p or d spin, much of r²SCAN's and PBEsol's difference from HSE06 in a is this error in the core's treatment, so b and the atoms' spins compare the functionals more fairly. The field gradients weren't tested in that way. Quadrupole couplings of B, Zn, Ga, Ge and In may be somewhat off. Searching 47 defects again, with three times the random moves, found a state that was over 0.1 eV lower at 5 of their 154 stable charges (3%), all in oxides.", "definitions": "Couplings are for H = S·A·I, with the state's whole spin S, and include the sign of the isotope's magnetic moment. The isotropic part a is the contact term. The axial part b is half of the dipolar principal value of largest size, so an axial tensor has a + 2b along its axis and a − b across it. At g = 2, 28.0 MHz splits a line by 1 mT. Vzz is the electric field gradient's principal value of largest size, and η is |Vxx − Vyy|/|Vzz|. In the methods other than HSE06, b and Vzz are from the principal values whose axes lie nearest to HSE06's. An atom's spin is the net spin, in electrons, of all the space that is nearer to it than to any other atom, so a vacancy's is shared among its neighbours. The parts by angular momentum are those within its PAW sphere, which misses much of a diffuse orbital and can take in some of a neighbour's. Places are in Å from the defect's middle. They and the axes are in the Cartesian frame of the primitive cell below. A small v is a vacancy.", "notes": ["In the search this charge was never the lowest, at any Fermi level in the gap, so it would be seen only out of equilibrium, as after light or irradiation."], "structure_in_HSE06": {"in_words": "One Se lies 0.82 Å from a 3-fold site of O, with 1 O at 1.78 Å and 3 Ga at 2.51 to 2.89 Å. Of the host's other atoms, these have drawn together: Ga–Ga from 3.61 to 2.84 Å. Of the host's other atoms, these have drawn apart: Ga–O from 1.94 to 2.75 Å.", "atoms_as_element_x_y_z_spin": ["Se 0.00 0.00 0.00 0.58", "O 1.46 -0.93 -0.38 0.07", "Ga -1.35 0.18 -2.11 0.00", "O 1.79 1.70 -0.71 0.14", "Ga -1.02 -1.48 1.93 0.02"]}, "spin_on_all_atoms_by_element": {"HSE06": {"Ga": 0.03, "O": 0.39, "Se": 0.58}, "DD-PBE0": {"Ga": 0.03, "O": 0.38, "Se": 0.59}, "r²SCAN": {"Ga": 0.03, "O": 0.43, "Se": 0.54}, "PBEsol": {"Ga": 0.04, "O": 0.46, "Se": 0.5}}, "isotopes": {"⁷⁷Se": {"I": "1/2", "γ/2π_MHz/T": 8.157, "natural_abundance_percent": 7.63, "tests_on_radicals": {"with s-like spin": {"all_electron_a_in_HSE06_MHz": 1098, "VASP's_error_percent": {"HSE06": 2, "r²SCAN": -3, "PBEsol": 5}}, "with pure p spin": {"all_electron_a_in_HSE06_MHz": -26.3, "VASP's_error_percent": {"HSE06": 36, "r²SCAN": 220, "PBEsol": -86}}, "VASP's_error_in_b_in_HSE06_percent": 2}}, "¹⁷O": {"I": "5/2", "γ/2π_MHz/T": -5.774, "Q_barn": -0.0256, "natural_abundance_percent": 0.038, "tests_on_radicals": {"with s-like spin": {"all_electron_a_in_HSE06_MHz": -275, "VASP's_error_percent": {"HSE06": 3, "r²SCAN": 15, "PBEsol": 6}}, "with pure p spin": {"all_electron_a_in_HSE06_MHz": -58.8, "VASP's_error_percent": {"HSE06": 5, "r²SCAN": 69, "PBEsol": 19}}, "VASP's_error_in_b_in_HSE06_percent": 2}}, "⁶⁹Ga": {"I": "3/2", "γ/2π_MHz/T": 10.248, "Q_barn": 0.171, "natural_abundance_percent": 60.108, "tests_on_radicals": {"with s-like spin": {"all_electron_a_in_HSE06_MHz": 1783, "VASP's_error_percent": {"HSE06": -1, "r²SCAN": -3, "PBEsol": 0}}, "with pure p spin": {"all_electron_a_in_HSE06_MHz": -310, "VASP's_error_percent": {"HSE06": 22, "r²SCAN": 31, "PBEsol": 5}}, "VASP's_error_in_b_in_HSE06_percent": -2}}}, "about_the_shells": "No symmetry was imposed on the runs. The approximate point group has those of the crystal's operations that keep the nearby atoms within 0.07 Å (0.2 Å in a flexible network, if its bonds match), and the main spins and their couplings within 15%, in HSE06 or on a mesh if one was run. Spins and tensors are averaged over it, since the supercell and its k-point often have less symmetry than the defect. Where they split like nuclei by more than that, the group found is too low. A shell is the nuclei of one element that lie about as far from the defect's middle and whose principal values match within about 5% of the largest, by symmetry or by chance. Its values are their mean, and its place, neighbours and axis are those of one of them. Only the defect's own atoms, those with the most spin and the most strongly coupled are given, and none that lies nearly as close to the defect's image in the next cell. The values are for one frozen structure, whose spin can be gathered on fewer atoms than ESR finds. A real centre that hops or tunnels between like distortions shows their average, and one on another of the host's sites may differ.", "approximate_point_group": "C1", "shells": [{"nucleus": "⁷⁷Se", "count": 1, "role": "the defect's own and the one with the most spin in HSE06", "place_Å": "0.00 0.00 0.00", "neighbours": "1 O at 1.78 Å and 3 Ga at 2.51 to 2.89 Å", "spin_on_each_atom": {"HSE06": 0.583, "DD-PBE0": 0.588, "r²SCAN": 0.543, "PBEsol": 0.5}, "spin_in_its_sphere_in_HSE06": {"s": 0.01, "p": 0.418, "d": 0.004}, "isotropic_a_MHz": {"HSE06": 48.4, "DD-PBE0": 35.2, "r²SCAN": 108}, "axial_b_MHz": {"HSE06": 361, "DD-PBE0": 364, "r²SCAN": 341, "PBEsol": 308}, "principal_values_in_HSE06_MHz": [770, -316, -309], "axis_of_b_in_HSE06": "0.48 0.88 0.00"}, {"nucleus": "¹⁷O", "count": 1, "place_Å": "1.79 1.70 -0.71", "from_the_nearest_atom_with_the_most_spin_Å": 2.57, "neighbours": "3 Ga at 1.87 to 2.00 Å", "spin_on_each_atom": {"HSE06": 0.145, "DD-PBE0": 0.143, "r²SCAN": 0.155, "PBEsol": 0.155}, "spin_in_its_sphere_in_HSE06": {"s": 0.007, "p": 0.123}, "isotropic_a_MHz": {"HSE06": -47.8, "DD-PBE0": -48.3, "r²SCAN": -53.0, "PBEsol": -36.4}, "core's_part_of_a_in_HSE06_MHz": 20.2, "axial_b_MHz": {"HSE06": -24.1, "DD-PBE0": -23.9, "r²SCAN": -25.3, "PBEsol": -24.0}, "principal_values_in_HSE06_MHz": [-96.0, -24.0, -23.5], "axis_of_b_in_HSE06": "0.90 0.29 -0.32", "quadrupole_coupling_eQVzz/h_MHz": {"HSE06": 3.59, "DD-PBE0": 3.6, "r²SCAN": 3.34, "PBEsol": 3.29}, "η_in_HSE06": 0.84}, {"nucleus": "¹⁷O", "count": 1, "place_Å": "1.46 -0.93 -0.38", "from_the_nearest_atom_with_the_most_spin_Å": 1.78, "neighbours": "1 Se at 1.78 Å and 2 Ga at 1.96 to 2.21 Å", "spin_on_each_atom": {"HSE06": 0.074, "DD-PBE0": 0.074, "r²SCAN": 0.081, "PBEsol": 0.086}, "spin_in_its_sphere_in_HSE06": {"s": 0.002, "p": 0.06}, "isotropic_a_MHz": {"HSE06": -10.7, "DD-PBE0": -10.8, "r²SCAN": -15.1, "PBEsol": -6.46}, "core's_part_of_a_in_HSE06_MHz": 10.7, "axial_b_MHz": {"HSE06": -15.1, "DD-PBE0": -15.1, "r²SCAN": -15.0, "PBEsol": -15.2}, "principal_values_in_HSE06_MHz": [-40.9, 6.38, 2.46], "axis_of_b_in_HSE06": "0.59 0.80 0.12", "quadrupole_coupling_eQVzz/h_MHz": {"HSE06": -9.8, "DD-PBE0": -9.84, "r²SCAN": -9.65, "PBEsol": -8.79}, "η_in_HSE06": 0.42}, {"nucleus": "¹⁷O", "count": 1, "place_Å": "-0.61 -2.83 0.57", "from_the_nearest_atom_with_the_most_spin_Å": 2.95, "neighbours": "3 Ga at 1.85 to 1.97 Å", "spin_on_each_atom": {"HSE06": 0.059, "DD-PBE0": 0.059, "r²SCAN": 0.062, "PBEsol": 0.062}, "spin_in_its_sphere_in_HSE06": {"s": 0.003, "p": 0.048}, "isotropic_a_MHz": {"HSE06": -19.3, "DD-PBE0": -19.6, "r²SCAN": -21.1, "PBEsol": -14.8}, "core's_part_of_a_in_HSE06_MHz": 7.72, "axial_b_MHz": {"HSE06": -9.49, "DD-PBE0": -9.44, "r²SCAN": -9.97, "PBEsol": -9.38}, "principal_values_in_HSE06_MHz": [-38.3, -9.91, -9.77], "axis_of_b_in_HSE06": "-0.01 1.00 -0.01", "quadrupole_coupling_eQVzz/h_MHz": {"HSE06": 5.86, "DD-PBE0": 5.85, "r²SCAN": 5.7, "PBEsol": 5.75}, "η_in_HSE06": 0.36}, {"nucleus": "⁶⁹Ga", "count": 1, "place_Å": "-1.02 -1.48 1.93", "from_the_nearest_atom_with_the_most_spin_Å": 2.63, "neighbours": "5 O at 1.89 to 2.03 Å and 1 Se at 2.63 Å", "spin_on_each_atom": {"HSE06": 0.025, "DD-PBE0": 0.025, "r²SCAN": 0.023, "PBEsol": 0.024}, "spin_in_its_sphere_in_HSE06": {"s": -0.001, "p": 0.003, "d": 0.008}, "isotropic_a_MHz": {"HSE06": -30.3, "DD-PBE0": -31.1, "r²SCAN": -28.7, "PBEsol": -0.53}, "axial_b_MHz": {"HSE06": 6.78, "DD-PBE0": 6.88, "r²SCAN": 6.48, "PBEsol": 6.29}, "principal_values_in_HSE06_MHz": [-37.6, -36.6, -16.7], "axis_of_b_in_HSE06": "0.27 0.73 -0.63", "quadrupole_coupling_eQVzz/h_MHz": {"HSE06": -11.0, "DD-PBE0": -11.1, "r²SCAN": -10.3, "PBEsol": -9.92}, "η_in_HSE06": 0.84}, {"nucleus": "⁶⁹Ga", "count": 1, "place_Å": "2.31 1.76 1.09", "from_the_nearest_atom_with_the_most_spin_Å": 3.1, "neighbours": "4 O at 1.81 to 1.89 Å", "spin_on_each_atom": {"HSE06": -0.002, "DD-PBE0": -0.002, "r²SCAN": -0.002, "PBEsol": 0.0}, "spin_in_its_sphere_in_HSE06": {"s": -0.001, "p": -0.003}, "isotropic_a_MHz": {"HSE06": -22.3, "DD-PBE0": -22.3, "r²SCAN": -25.1, "PBEsol": -21.3}, "axial_b_MHz": {"HSE06": 0.41, "DD-PBE0": 0.42, "r²SCAN": 0.39, "PBEsol": 0.15}, "principal_values_in_HSE06_MHz": [-23.0, -22.5, -21.5], "axis_of_b_in_HSE06": "-0.12 0.99 -0.01", "quadrupole_coupling_eQVzz/h_MHz": {"HSE06": 14.3, "DD-PBE0": 14.3, "r²SCAN": 14.1, "PBEsol": 14.3}, "η_in_HSE06": 0.95}, {"nucleus": "¹⁷O", "count": 1, "place_Å": "-2.12 -1.37 -1.58", "from_the_nearest_atom_with_the_most_spin_Å": 2.98, "neighbours": "3 Ga at 1.81 to 1.94 Å", "spin_on_each_atom": {"HSE06": 0.035, "DD-PBE0": 0.034, "r²SCAN": 0.041, "PBEsol": 0.046}, "spin_in_its_sphere_in_HSE06": {"s": 0.001, "p": 0.027}, "isotropic_a_MHz": {"HSE06": -9.36, "DD-PBE0": -9.5, "r²SCAN": -10.9, "PBEsol": -7.79}, "core's_part_of_a_in_HSE06_MHz": 4.58, "axial_b_MHz": {"HSE06": -5.79, "DD-PBE0": -5.71, "r²SCAN": -6.93, "PBEsol": -7.26}, "principal_values_in_HSE06_MHz": [-20.9, -3.66, -3.49], "axis_of_b_in_HSE06": "0.60 0.44 0.67", "quadrupole_coupling_eQVzz/h_MHz": {"HSE06": 6.47, "DD-PBE0": 6.46, "r²SCAN": 6.23, "PBEsol": 6.2}, "η_in_HSE06": 0.3}, {"nucleus": "⁶⁹Ga", "count": 1, "place_Å": "-1.01 1.89 1.93", "from_the_nearest_atom_with_the_most_spin_Å": 2.89, "neighbours": "5 O at 1.88 to 2.02 Å and 1 Se at 2.89 Å", "spin_on_each_atom": {"HSE06": 0.004, "DD-PBE0": 0.004, "r²SCAN": 0.004, "PBEsol": 0.005}, "spin_in_its_sphere_in_HSE06": {"s": -0.001, "p": -0.001, "d": 0.001}, "isotropic_a_MHz": {"HSE06": -17.4, "DD-PBE0": -17.5, "r²SCAN": -16.3, "PBEsol": -11.2}, "axial_b_MHz": {"HSE06": 1.14, "DD-PBE0": 1.14, "r²SCAN": 1.14, "PBEsol": 1.31}, "principal_values_in_HSE06_MHz": [-18.6, -18.4, -15.1], "axis_of_b_in_HSE06": "-0.11 0.74 0.67", "quadrupole_coupling_eQVzz/h_MHz": {"HSE06": 19.5, "DD-PBE0": 19.7, "r²SCAN": 18.7, "PBEsol": 17.9}, "η_in_HSE06": 0.48}], "agreement_between_methods": {"about": "Each is against HSE06. The overlap is 1 − Σ|s − s′|/Σ(|s| + |s′|) over all atoms, and is 1 where their spins are the same. The counts and the mean are over the shells above that have a principal value of 5 MHz or more in HSE06, and the mean is of the changes' sizes, in the principal value whose axis lies nearest to that of HSE06's largest. DD-PBE0 has nearly HSE06's share of exact exchange in this host, so their agreement is little test.", "DD-PBE0": {"overlap_of_the_atoms'_spins": 1.0, "shells_with_the_same_sign_of_a": "8 of 8", "same_strongest_shell": true, "mean_change_in_the_largest_principal_value_percent": 1}, "r²SCAN": {"overlap_of_the_atoms'_spins": 0.96, "shells_with_the_same_sign_of_a": "8 of 8", "same_strongest_shell": true, "mean_change_in_the_largest_principal_value_percent": 9}, "PBEsol": {"overlap_of_the_atoms'_spins": 0.92, "shells_with_the_same_sign_of_a": "8 of 8", "same_strongest_shell": true, "mean_change_in_the_largest_principal_value_percent": 22}}, "host_crystal": {"space_group": "C2/m", "primitive_cell_Å": ["0.0000 3.0398 0.0000", "-1.3888 0.0000 5.6410", "6.1283 -1.5199 0.0022"], "supercell_matrix": [[-2, -2, -1], [-4, 1, 0], [1, -1, -2]], "nearest_image_Å": 12.6}, "run_times": ["a rough start in PBEsol or PBEsol+U, an HSE06 relaxation, and the couplings in HSE06 and then in the three other methods, in VASP (170 atoms): 8,732 s on 32 vCPUs (AMD EPYC)."]}